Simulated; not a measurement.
{"formula": "BaSrZn2", "space_group": "Pmc2_1", "property": "orbital make-up of the electronic states", "method": {"name": "r²SCAN, with Löwdin's projections of the states", "program": "our DFT code", "known_error": "In our tests on 61 crystals, our DFT code and VASP agreed within 0.05 eV on a centre and 1 point on a share nine times in ten, but another choice of orbitals often changes a share by 10 to 60% of itself, and typically moves a centre by 0.1 eV, or by 0.3 for an early metal's d and 0.7 for a metal's p."}, "notes": ["Our DFT code projects the states on free atoms' orbitals, made orthogonal by Löwdin's method, and our own script averages over energy, so counts and shares are approximate.", "A shell's centre is the mean energy of the middle 80% of its filled states, over all its element's atoms, and its marks are the means around their 10% and 90% points. Its count includes its share of the bonds, so a formally empty shell has one too.", "In our tests against measurement (in arXiv:1505.05245 and arXiv:2007.11150), r²SCAN put the d states of Zn and Cd 1.6 to 3.2 eV too high.", "Energies are from the Fermi level, and states are counted down to −17 eV. A shell may have gaps between its marks, so its centre is a mean and needn't be a level. Weight in a distant band can pull a mark far out, and the centre too.", "Densities of states are of both spins, and are converged to about 5%, except beside narrow peaks and in dips. Those at the Fermi level are averaged over about 0.1 eV, so beside a steep edge they take in its tail.", "The rest of the states lies in shells that aren't named, such as most elements' outer s, or in no orbital, as between the atoms. Most metals' empty p shells aren't projected on, so their neighbours' counts and shares take in part of that weight.", "The empty d shells of Ba and Sr are projected on for the shares, and not for the counts.", "The d shells of Ba and Sr are wide enough to take in part of the neighbours' states, so their weight at the Fermi level can be too high.", "These states are calculated without spin–orbit coupling, which would split Ba 5p."], "structure": {"cell": {"a": 4.678, "b": 6.188, "c": 9.235}, "sites": [["Ba", "2a", 0, 0.1607, 0], ["Sr", "2b", 0.5, 0.3428, 0.3555], ["Zn", "2a", 0, 0.3347, 0.6538], ["Zn", "2b", 0.5, 0.1833, 0.6945]], "relaxed_in": "r²SCAN", "starting_structure": "a calculated one from the Alexandria database"}, "values": {"filled_shells": {"Ba 5p": {"electrons_per_atom": 6.0, "centre_eV": -14.27, "lower_mark_eV": -14.4, "upper_mark_eV": -14.2}, "Zn 3d": {"electrons_per_atom": 10.0, "centre_eV": -7.26, "lower_mark_eV": -7.6, "upper_mark_eV": -6.9}}, "states_at_the_fermi_level_per_eV_per_atom": 0.4, "mean_states_per_eV_per_atom_in_ranges_from_the_fermi_level": {"−1.5 to 0 eV": 0.59, "−0.3 to 0 eV": 0.48, "0 to 0.3 eV": 0.59, "0 to 1.5 eV": 0.92}, "shares_at_the_fermi_level_percent": {"Ba 5d": 38, "Sr 4d": 24, "the rest": 37}, "states_at_the_fermi_level_per_eV_per_atom_of_its_element": {"Ba 5d": 0.6, "Sr 4d": 0.39, "Zn 3d": 0.003}}, "ground_state": {"method": "r²SCAN", "program": "our DFT code", "energy_above_hull_meV_per_atom": null, "magnetic_order": "antiferromagnetic"}, "notes_on_the_results": {"notes": ["Within 1.5 eV of the Fermi level the density of states, per eV and atom and averaged over about 0.1 eV, is highest (1.26) at +1.15 eV. Within 1.5 eV of the Fermi level it is lowest (0.34) at −0.05 eV.", "The remaining notes are on the crystal's structure and ground state.", "The spin density's absolute value adds up to 1.13 μB per formula unit, and the moments within atomic spheres, without their signs, to 0.10. Before it's relaxed, this state lies 11.6 meV per atom below the one without spin. DFT often gives a metal weak moments that the real one lacks, so this one's may not be real.", "The energy above the hull has no value, since the competing phases weren't searched for spins that no one atom holds, which could lower them too. The crystal's state without spin lies at least 28 meV per atom above the hull, by our list of measured and predicted phases in the same method, and perhaps much more. Another structure of this formula, one from Alexandria in space group R3m, lies 28 meV per atom below the crystal's state without spin."]}, "run_times": {"this_property": ["Our DFT code, r²SCAN single point with density of states, 2 runs (8 atoms, 192 k-points, 1,078-point k-mesh for the density of states, spin-polarised): 13 to 15 min each on 4 vCPUs (Intel Xeon).", "Our DFT code, r²SCAN single point with density of states, 2 runs (8 atoms, 192 k-points, 1,078-point k-mesh for the density of states, spin-polarised): 4.8 to 20 min each on 16 vCPUs (Intel Xeon).", "Together these used 8.4 vCPU-hours.", "Of these, the runs added for the analysis of the shells (methods run: r²SCAN) used 6.2 vCPU-hours.", "Of these, the runs added for the analysis of the Fermi level (methods run: r²SCAN) used 2.3 vCPU-hours.", "A calculation may also rest on runs that weren't added for it."]}}